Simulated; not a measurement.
{"formula": "Ca5YMg4", "space_group": "Pmmm", "property": "orbital make-up of the electronic states", "method": {"name": "r²SCAN, with Löwdin's projections of the states", "program": "our DFT code", "known_error": "In our tests on 61 crystals, our DFT code and VASP agreed within 0.05 eV on a centre and 1 point on a share nine times in ten, but another choice of orbitals often changes a share by 10 to 60% of itself, and typically moves a centre by 0.1 eV, or by 0.3 for an early metal's d and 0.7 for a metal's p."}, "notes": ["Our DFT code projects the states on free atoms' orbitals, made orthogonal by Löwdin's method, and our own script averages over energy, so counts and shares are approximate.", "A shell's centre is the mean energy of the middle 80% of its filled states, over all its element's atoms, and its marks are the means around their 10% and 90% points. Its count includes its share of the bonds, so a formally empty shell has one too.", "Energies are from the Fermi level, and states are counted down to −17 eV. A shell may have gaps between its marks, so its centre is a mean and needn't be a level. Weight in a distant band can pull a mark far out, and the centre too.", "Densities of states are of both spins, and are converged to about 5%, except beside narrow peaks and in dips. Those at the Fermi level are averaged over about 0.1 eV, so beside a steep edge they take in its tail.", "The rest of the states lies in shells that aren't named, such as most elements' outer s, or in no orbital, as between the atoms. Most metals' empty p shells aren't projected on, so their neighbours' counts and shares take in part of that weight.", "The empty d shell of Ca is projected on for the shares, and not for the counts.", "The d shells of Ca and Y are wide enough to take in part of the neighbours' states, so their weight in the filled states and at the Fermi level can be too high.", "The remaining notes are on the crystal's structure and ground state.", "r²SCAN can give a metal moments that are too large, or that the real one lacks, and can choose the wrong order."], "values": {"filled_shells": {"Y 4d": {"electrons_per_atom": 2.2, "centre_eV": -0.64, "lower_mark_eV": -1.6, "upper_mark_eV": -0.1}}, "states_at_the_fermi_level_per_eV_per_atom": 0.82, "mean_states_per_eV_per_atom_in_ranges_from_the_fermi_level": {"−1.5 to 0 eV": 0.71, "−0.3 to 0 eV": 1.02, "0 to 0.3 eV": 0.77, "0 to 1.5 eV": 0.78}, "shares_at_the_fermi_level_percent": {"Ca 3d": 47, "Y 4d": 15, "the rest": 38}, "states_at_the_fermi_level_per_eV_per_atom_of_its_element": {"Ca 3d": 0.77, "Y 4d": 1.2}}, "structure": {"cell": {"a": 3.914, "b": 7.919, "c": 21.071}, "sites": [["Ca", "1a", 0, 0, 0], ["Ca", "1e", 0, 0.5, 0], ["Ca", "2q", 0, 0, 0.1894], ["Ca", "2q", 0, 0, 0.3865], ["Ca", "2r", 0, 0.5, 0.1927], ["Ca", "2r", 0, 0.5, 0.3788], ["Y", "2p", 0.5, 0.2703, 0.5], ["Mg", "4v", 0.5, 0.2389, 0.288], ["Mg", "4v", 0.5, 0.253, 0.0947]], "relaxed_in": "r²SCAN", "starting_structure": "a calculated one from the Alexandria database"}, "ground_state": {"method": "r²SCAN", "program": "our DFT code", "energy_above_hull_meV_per_atom": 56, "magnetic_order": "antiferromagnetic"}, "notes_on_the_results": {"notes": ["Within 1.5 eV of the Fermi level the density of states, per eV and atom and averaged over about 0.1 eV, is highest (1.08) at −0.25 eV. Within 1.5 eV of the Fermi level it is lowest (0.44) at the lower end of that range.", "The remaining notes are on the crystal's structure and ground state.", "The crystal's relaxation began in space group P4/mmm with 10 atoms in the primitive cell, and didn't keep that symmetry.", "Against the structure on which the magnetic orders were first compared, the lowest one's relaxation shifts atoms by up to 0.16 Å."]}, "run_times": {"this_property": ["Our DFT code, r²SCAN single point with density of states, 2 runs (40 atoms, 81 k-points, 340-point k-mesh for the density of states, spin-polarised): 8.6 to 9.0 min each on 16 vCPUs (AMD EPYC).", "Of these, the runs added for the analysis of the shells (methods run: r²SCAN) used 2.4 vCPU-hours.", "Of these, the runs added for the analysis of the Fermi level (methods run: r²SCAN) used 2.3 vCPU-hours.", "A calculation may also rest on runs that weren't added for it."]}}